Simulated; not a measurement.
{"formula": "Mg3Sb2", "space_group": "P-3m1", "property": "lattice thermal conductivity", "of": {"temperature_K": 300}, "method": {"name": "the phonons' Boltzmann equation with three-phonon, four-phonon and isotope scattering, and wave-like tunnelling between branches, on forces from r²SCAN+rVV10", "program": "The DFT code, phono3py 4.13 and FourPhonon 1.3, with our own scripts for the force constants", "known_error": "In our test of r²SCAN near 300 K on 7 crystals with such strongly damped phonons, it was typically a factor of 1.4 from the measured value, and mostly too low."}, "notes": ["The conductivity is a mean over directions, for the perfect lattice as it is at 0 K, whether or not that survives to this temperature.", "The force constants were fitted to the forces in 114 randomly displaced supercells, with Born charges found by perturbation theory with r²SCAN.", "The strongest bonds set the cubic forces' share, which says little of a loosely held atom.", "The carriers' medians are weighted by the heat that each mode carries, and that of the free path needn't be the product of the other two. These medians follow whichever modes still carry the heat, so more scattering can raise them.", "Branches are counted from the lowest at each wavevector.", "The phonons' mesh has 3,179 wavevectors, and a listed mode's share of the heat is that of all its equivalent wavevectors together. The modes nearest Γ also stand for the longer waves that the mesh misses, so their shares, and those of the lowest frequencies, depend on the mesh.", "Tunnelling between branches is in the conductivity, and is left out of the shares of the heat and of the medians.", "The grains' walls are taken to scatter every phonon. The values by axis within one grain have the bulk crystal's tunnelling.", "An element's sites are numbered in the order in which the structure lists them.", "Wavevectors q are in the reciprocal axes of the conventional cell.", "The values leave out spin–orbit coupling.", "The remaining notes are on the crystal's structure and ground state.", "A real form can lie above another if it is made at high pressure or temperature. DFT can also misrank two forms, as r²SCAN puts rutile above anatase, and hcp Co above bcc.", "Without spin–orbit coupling, a narrow gap in r²SCAN+rVV10 of a compound of Sb, Te, Hg or Tl can be too wide as well as too narrow.", "With spin–orbit coupling a gap in r²SCAN+rVV10 is usually too narrow, so it needn't be nearer the real one than the gap without."], "caution": "Some of these results are doubtful; see the notes after them.", "structure": {"cell": {"a": 4.554, "c": 7.216}, "sites": [["Mg", "1a", 0, 0, 0], ["Mg", "2d", "1/3", "2/3", 0.3666], ["Sb", "2d", "1/3", "2/3", 0.7721]], "relaxed_in": "r²SCAN+rVV10", "starting_structure": "a measured one from the Crystallography Open Database"}, "values": {"conductivity_W_per_m_K": 1.6, "conductivity_by_axis_W_per_m_K": {"a": 1.6, "b": 1.6, "c": 1.6}, "isotopically_pure_conductivity_W_per_m_K": 1.6, "conductivity_in_100_nm_grains_W_per_m_K": 1.3, "conductivity_by_axis_within_one_100_nm_grain_W_per_m_K": {"a": 1.3, "b": 1.3, "c": 1.2}, "frequency_below_which_heat_is_carried_in_100_nm_grains_cm-1": {"50%": 57, "90%": 181}, "percent_of_heat_by_the_lowest_three_branches_in_100_nm_grains": 71, "lattice_thermal_diffusivity_mm2_per_s": 1.0, "isochoric_heat_capacity_MJ_per_m3_K": 1.51, "heat_carriers": {"median_free_path_nm": 7.7, "median_speed_km_per_s": 2.0, "median_lifetime_ps": 3.6, "percent_of_heat_capacity_that_carries_half_the_heat": 2.6}, "frequency_below_which_heat_is_carried_cm-1": {"50%": 50, "90%": 114}, "percent_of_heat_by_frequency_cm-1": {"0 to 25": 21, "25 to 50": 29, "50 to 75": 24, "75 to 100": 13, "100 to 125": 4, "125 to 150": 1, "150 to 175": 0, "175 to 200": 1, "200 to 225": 2, "225 to 250": 1, "over 250": 5}, "percent_of_heat_by_branch": {"1": 20, "2": 29, "3": 27, "4": 8, "5": 5, "6": 2, "7 to 15": 10}, "modes_that_carry_the_most_heat": [{"branch": 3, "at": "q = (0, 0, 1/11)", "equivalent_wavevectors": 2, "frequency_cm-1": 19, "speed_km_per_s": 4.5, "lifetime_ps": 110, "percent_of_heat": 5.2}, {"branch": 3, "at": "q = (1/17, 0, 0)", "equivalent_wavevectors": 6, "frequency_cm-1": 22, "speed_km_per_s": 4.3, "lifetime_ps": 22, "percent_of_heat": 3.3}, {"branch": 1, "at": "q = (1/17, 0, 1/11)", "equivalent_wavevectors": 6, "frequency_cm-1": 16, "speed_km_per_s": 2.4, "lifetime_ps": 74, "percent_of_heat": 2.7}, {"branch": 2, "at": "q = (1/17, 0, 1/11)", "equivalent_wavevectors": 6, "frequency_cm-1": 18, "speed_km_per_s": 2.6, "lifetime_ps": 58, "percent_of_heat": 2.6}, {"branch": 2, "at": "q = (1/17, 1/17, 2/11)", "equivalent_wavevectors": 12, "frequency_cm-1": 32, "speed_km_per_s": 2.4, "lifetime_ps": 30, "percent_of_heat": 1.6}, {"branch": 2, "at": "q = (1/17, 1/17, 0)", "equivalent_wavevectors": 6, "frequency_cm-1": 21, "speed_km_per_s": 2.4, "lifetime_ps": 46, "percent_of_heat": 1.5}, {"branch": 2, "at": "q = (0, 1/17, 1/11)", "equivalent_wavevectors": 6, "frequency_cm-1": 17, "speed_km_per_s": 2.9, "lifetime_ps": 24, "percent_of_heat": 1.3}, {"branch": 3, "at": "q = (0, 1/17, 1/11)", "equivalent_wavevectors": 6, "frequency_cm-1": 28, "speed_km_per_s": 4.2, "lifetime_ps": 9.6, "percent_of_heat": 1.1}], "heat_capacity_weighted_anharmonic_linewidth_percent_of_frequency": 6.0, "cubic_forces_at_classical_thermal_displacements_percent_of_harmonic": 23, "four_phonon_percent_of_heat_carrying_phonons_scattering": 13, "tunnelling_percent_of_conductivity": 9}, "measured": ["Measured: thermal conductivity 1.4 W/(m K) (300 K, lattice part, p-type, approximate).", "Measured: thermal conductivity 1.55 W/(m K) (single crystal, in the basal plane, steady state below 300 K).", "Measured: thermal conductivity 1.4 W/(m K) (300 K).", "Measured: thermal conductivity 2.08 W/(m K) (295 K).", "Measured: thermal conductivity 1.4 W/(m K) (300 K, lattice part, undoped p-type, approximate)."], "ground_state": {"method": "r²SCAN+rVV10", "program": "dft", "energy_above_hull_meV_per_atom": 7, "magnetic_order": "none"}, "notes_on_the_results": {"notes": ["The conductivity would be 15% higher without four-phonon scattering, and 1% higher in the relaxation-time approximation.", "Our own correction for the longest sound waves, which phono3py's mesh samples poorly, gives 7% of the conductivity.", "Tunnelling isn't calculated again for the mean values without four-phonon scattering, with one isotope of each element and in grains, but is held at 0.14 W/(m K).", "By the fitted force constants, the lowest optical mode at Γ is 78 cm⁻¹, moving the atoms mostly perpendicular to c, with 91% of its kinetic energy on Sb; and the lowest mode of the waves that double the cell, at M, is 31 cm⁻¹, moving the atoms mostly perpendicular to c, with 82% of its kinetic energy on Sb and 18% on Mg (18% on Mg2). Under 40 cm⁻¹ the fit can be off by tens of cm⁻¹, and can hide a weak instability.", "At 300 K its phonons are strongly damped. Heat then also shifts their frequencies, which is left out, and can change the value by a third or more.", "A separate calculation of its harmonic spectrum, by frozen waves, found no imaginary mode at its own wavevectors.", "The remaining notes are on the crystal's structure and ground state.", "The crystal lies 7 meV per atom above another structure of this formula, one from the Materials Project in space group Ia-3."]}, "run_times": {"this_property": ["Drawing of randomly displaced supercells: 1 s on 4 vCPUs (AMD EPYC).", "r²SCAN+rVV10 single point, 58 runs: from 6 s (30 atoms, 2×2×2 k-mesh) to 62 s (30 atoms, 3×3×3 k-mesh) on 16 vCPUs (Intel Xeon), summing to 12 min.", "r²SCAN+rVV10 single point, 60 runs: from 8 s (20 atoms, 2×2×2 k-mesh) to 56 s (25 atoms, 8 k-points) on 4 vCPUs (Intel Xeon), summing to 26 min.", "r²SCAN DFPT permittivity and Born charges with their ground state (5 atoms, 144 k-points, 1,152-point k-mesh for the density and further k-points of its own for the field's response): 1.8 min on 4 vCPUs (AMD EPYC).", "phono3py and FourPhonon, phonon Boltzmann transport with three-phonon scattering and randomly sampled four-phonon processes, after a fit of force constants to given forces (5 atoms, 3,179 three-phonon q-points): 5.2 min on 16 vCPUs (Intel Xeon).", "Together these used 6.5 vCPU-hours."]}}